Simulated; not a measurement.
{"formula": "SrMgSi2O6", "space_group": "C2/c", "property": "refractive index and optical absorption", "method": {"name": "r²SCAN by independent particles, moved to HSE06's gap, without excitons, local fields, phonons or spin–orbit coupling", "program": "dft", "known_error": "In our tests on 54 crystals with direct gaps over 1.2 eV, it missed the refractive index measured below the gap by 3% on average, while Abbe numbers were about a quarter too high, and absorption near the edge was often only half the measured."}, "notes": ["The onsets share the error of HSE06's gap. In our tests on 19 crystals other than halides to which it gave over 6 eV, HSE06 missed the measured gap, mostly an edge of absorption, by 0.65 eV on average, and was usually too narrow.", "The remaining notes are on the crystal's structure and ground state.", "The gap in r²SCAN is typically 20 to 30% too narrow, by our tests."], "caution": "The crystal's structure or ground state is in some doubt; see the notes after the results.", "structure": {"cell": {"a": 10.059, "b": 10.295, "c": 5.567, "beta": 110.41}, "sites": [["Sr", "4e", 0, 0.1116, 0.25], ["Mg", "4e", 0, 0.7605, 0.25], ["Si", "8f", 0.1983, 0.4199, 0.1828], ["O", "8f", 0.1058, 0.2908, 0.0946], ["O", "8f", 0.1308, 0.1021, 0.7092], ["O", "8f", 0.1625, 0.4868, 0.4246]], "relaxed_in": "r²SCAN", "starting_structure": "a calculated one from the Alexandria database"}, "values": {"refractive_index_at_long_wavelengths": 1.59, "electronic_permittivity": 2.52, "refractive_index_at_589_nm": 1.6, "refractive_index_at_589_nm_by_polarisation": {"along a": 1.58, "along b": 1.6, "perpendicular to the ab plane": 1.61}, "birefringence_at_long_wavelengths": 0.03, "birefringence_at_589_nm": 0.031, "abbe_number": 71, "onset_of_direct_absorption_at_1_per_μm_eV": 6.82, "onset_above_band_gap_eV": 0.59, "onset_of_direct_absorption_at_10_per_μm_eV": 8.04, "direct_absorption_at_589_nm_per_μm": 0, "efficiency_of_an_ideal_solar_cell_0.5_μm_thick_by_direct_absorption_percent": 0.0}, "ground_state": {"method": "r²SCAN", "program": "dft", "energy_above_hull_meV_per_atom": 114, "magnetic_order": "none"}, "notes_on_the_results": {"notes": ["Every transition is moved up by 1.15 eV, which makes the least direct gap 6.25 eV, as in HSE06. The band gap in HSE06 is 6.22 eV, and without phonons nothing is absorbed between the two.", "The transition across r²SCAN's least direct gap, at Γ, is forbidden or nearly so: its Kane energy 2|p|²/m is under 0.01 eV. The first transition at that point whose mean Kane energy is 1 eV or more lies 0.94 eV higher.", "Direct absorption that is under 1 per μm, but can still matter in a thick piece, begins at the least direct gap of 6.25 eV.", "Some polarisation reaches 1 per μm at 6.41 eV, and at 7.19 eV all of them do, a spread of 0.78 eV. The first polarisation lies at 27° from c and the last at 41° from c, 68° apart.", "Up to 13 eV, the mean ε₂, smoothed by 0.1 eV, has a peak of 2.8 at 11.5 eV.", "The remaining notes are on the crystal's structure and ground state.", "The crystal lies 114 meV per atom above another structure of this formula, one from our own calculations in space group C2/c too but with its atoms arranged differently."]}, "run_times": {"this_property": ["HSE06 single point with band energies (20 atoms, 24 k-points, bands at 4 k-points): 15 s on 16 vCPUs (AMD EPYC).", "r²SCAN single point with independent-particle optics (20 atoms, 75 k-points, 133 bands, k·p interpolation between the k-points): 66 s on 4 vCPUs (AMD EPYC).", "r²SCAN single point with independent-particle optics (20 atoms, 75 k-points, 1 k-point for the optics, 48 empty bands): 20 s on 4 vCPUs (AMD EPYC).", "Together these used 9.7 vCPU-minutes."]}}